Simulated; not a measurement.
{"formula": "Ag7ZnF12", "space_group": "R-3", "property": "magnetic ground state among collinear orders", "method": {"name": "r²SCAN", "program": "dft", "known_error": "On oxides and halides that come out as metals without a U in our tests, it told rightly whether a magnet has a net moment or is an antiferromagnet in 25 of 44, and gave moments to 32 of 38 that have no magnetic order. Its competing phases and elements may have used one too. Put on one zero, their energies agreed within 0.13 meV per atom in nine of ten, but about one magnetic run in fifty ended in another state."}, "notes": ["The moments are spins alone, and a site's is that within a sphere whose radius is about 0.4 of its atom's shortest bond.", "A label such as Ag1 counts that element's sites, in the structure's order.", "Without a U, r²SCAN can turn an insulating oxide or halide with moments into a metal.", "r²SCAN can give a metal moments that are too large, or that the real one lacks, and can choose the wrong order."], "caution": "Some of these results are doubtful; see the notes after them.", "values": {"magnetic_order": "ferromagnetic", "kind_of_order_is_decided_in_this_method": true, "net_moment_μB_per_formula_unit": 3.0, "magnetisation_T": 0.086, "site_moments_μB": {"Ag1": 0.12, "Ag2": 0.3, "F1": 0.14, "F2": 0.05}, "spin_polarisation_at_fermi_level_percent": -96, "whole_band_gap_of_the_insulating_spin_eV": 2.16, "list_of_orders": [{"order": "parallel spins", "energy_meV_per_magnetic_atom": 0}, {"order": "spins opposed in 2/3 of the Ag2–Ag2 pairs at 3.38 Å and none at 4.28 Å", "energy_meV_per_magnetic_atom": 5.6}, {"order": "spins opposed in 2/3 of the Ag2–Ag2 pairs at 3.38 Å and 2/3 at 4.28 Å", "energy_meV_per_magnetic_atom": 7.3}, {"order": "spins opposed in all of the Ag2–Ag2 pairs at 3.38 Å and none at 4.28 Å", "energy_meV_per_magnetic_atom": 8.1}]}, "structure": {"cell": {"a": 15.496, "c": 5.872}, "sites": [["Ag", "3a", 0, 0, 0], ["Ag", "18f", 0.0764, 0.246, 0.5065], ["Zn", "3b", 0, 0, 0.5], ["F", "18f", 0.0463, 0.603, 0.0212], ["F", "18f", 0.0461, 0.9235, 0.6989]], "relaxed_in": "r²SCAN", "starting_structure": "a calculated one from the Alexandria database"}, "ground_state": {"method": "r²SCAN", "program": "dft", "energy_above_hull_meV_per_atom": 94}, "notes_on_the_results": {"notes": ["By their coarse meshes of k-points, the list's energies can be several meV off.", "The polarisation is averaged over about 0.1 eV, and is negative since it favours the minority spin.", "The pairs that F bridges at over 140° are Ag–F–Ag at 4.28 Å (158°).", "This is the lowest state found from ten collinear starts. The list's distances and energies, per magnetic atom, are from rougher runs with fewer k-points, on the structure relaxed from parallel spins. With the full k-points, and relaxed only where that promised a gain, the best other state lies 5.4 meV per magnetic atom higher. The list leaves out the state without moments, which lies at +16.5. The atoms that count as magnetic here are 6/7 of the Ag.", "The ground state's Fermi level lies about 0.6 eV below a gap of about 1.4 eV, with 3 holes between them for every 20 atoms. It is a half-metal, with its gap in the majority spin."]}}